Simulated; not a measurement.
{"material": "ScAs on AlGaSb₂(001)", "family": "semiconductors under one contact", "design": {"semiconductor": "AlGaSb2", "face": "(001)", "contact": "ScAs"}, "name": "ScAs on AlGaSb₂(001)", "semiconductor": "AlGaSb2", "semiconductor_face": "(001)", "contact": "ScAs", "contact_structure": "rock salt", "contact_space_group": "Fm-3m", "spin": "none, so any magnetic order is left out", "terminating_element": null, "segregated_element": null, "method": "Periodic cells of alternating semiconductor and contact, each with two interfaces and its own orientation of the contact, which takes the strain. The learned potential PET-MAD chose each cell's endings and arrangement. Our DFT code then relaxed all but the semiconductor's middle in r²SCAN (PAW, 480 eV). A barrier joins r²SCAN's Fermi level to the bulk's HSE06 band edges through the electrostatic potential in that middle, with spin–orbit coupling in the valence edge. It and the interface energy are means of the cell's two interfaces. The interface energy is against the bulk semiconductor and the strained contact, whose strain energy is the learned potential's, at the chemical potentials given, which are in the middle of any range that is left free, and against the pure element for any added atoms. That with no reservoir has each cell at the potentials that favour it least, of those that the two crystals allow with the difference between the two mixed elements held as given. A relaxation has settled once its forces are under 0.12 eV/Å and the next step promises under 0.03 eV, or once they are under 0.35 eV/Å and two steps have gained under 0.03 eV.", "check_against_measurements": {"summary": "The calculated electron barriers were compared with 84 published values, for cleanly laid metals and a few silicides on 16 semiconductors, and their difference between two semiconductors under one contact was 0.42 eV off (root mean square), or 0.38 eV without two partly finished cases. Diamond, SiC, GaN and ZnO were then set aside, as their barriers had been 0.6 to 1.2 eV off in separate checks of changing the contact, and on the other eleven it was 0.30 eV off, against 0.58 eV for predicting none, with barriers that were 0.16 eV too low on average, and nearly 0.4 eV on ZnS, ZnTe and CdTe. The difference between two contacts on one III–V crystal was worse than predicting none, and so was that between two nitrides or other such compounds on Si or Ge. On Ge, counting a later comparison, six of the seven contacts that were calculated under 0.35 eV measure 0.49 to 0.60. The ordered alloys, InAs, GaSb, AlSb, AlP, BP, BAs, BeTe, CdSe, the polar faces of CdS, compound contacts on any of these but Si and Ge, hole barriers, interface energies and the effect of changing the face are unchecked.", "properties": {"electron barrier": {"bar": "missed, with an error in a change of 0.42 eV, against a bar of 0.40 and 1.50 for predicting no change, once two partly finished cases are counted", "least_change_taken_as_resolved": "0.45 eV"}}, "failed": {"a barrier's change between two contacts on one III–V crystal": "an error in a change of 0.22 eV, against a bar of 0.40 and 0.17 for predicting no change", "a barrier's change between two nitrides or other such compounds on Si or Ge": "an error in a change of 0.36 eV, against a bar of 0.40 and 0.26 for predicting no change"}}, "notes": ["with one cell, the barrier is that of the arrangement found, and another search could give a different one", "arsenic's chemical potential is against its layers as r²SCAN relaxed them, which lie much further apart than in grey arsenic", "every interface is clean and at 0 K; the search lets the outer 3 to 4 Å of each crystal mix, which for a reactive metal can take up most or all of the contact, as that may be only 11 Å thick", "the search is short and can miss the lowest arrangement, and the barriers have no image lowering or band bending", "the k-mesh is shifted to leave out the zone's centre, so states at a band's very edge aren't sampled; a negative barrier means that the Fermi level lies in the band, and its size is rough", "VASP supplied the band edges' small steps from the k-mesh to the true extrema, and the spin–orbit shift", "the two mixed elements' chemical potentials differ as the energies of formation of AlSb and GaSb do, or as nearly as the contact allows", "AlGaSb₂ is an ordered crystal, which stands for the alloy with equal parts", "a parent compound's calculated gap is 0.2 to 0.4 eV too narrow, so this crystal's is probably narrower than the real alloy's"], "caution": "Some of these results are doubtful; see the notes after them.", "electron_barrier_eV": 0.29, "hole_barrier_eV": 0.55, "hse06_band_gap_eV": 0.85, "interface_energy_J_per_m2": 0.93, "interface_energy_with_no_reservoir_J_per_m2": 1.03, "values_are": "means over the cells", "cells_without_a_result": 0, "barrier_standard_error_eV": 0.14, "barrier_standard_error_is": "from the 0.14 eV by which such a contact's cells usually scatter", "chemical_potentials_against_the_elements_eV": {"Al": -0.3, "Ga": -0.23, "Sb": -0.23, "Sc": -1.61, "As": -1.61}, "cells": [{"contact_face": "(100)", "contact_strains_percent": [0.7, 0.7], "area_angstrom2": 76.0, "formula": "Al16As30Ga20Sb32Sc30", "electron_barrier_eV": 0.29, "hole_barrier_eV": 0.55, "interface_energy_J_per_m2": 0.93, "k_mesh": [4, 4, 1], "largest_force_eV_per_angstrom": 0.038, "relaxation_settled": true, "thickest_mixed_layer_angstrom": 0.0, "contact_atoms": 60, "contact_atoms_over_3.6_angstrom_from_the_semiconductors": 42, "structure_from_the_learned_potential": {"lattice_angstrom": [[8.716, 0.0, 0.0], [0.0, 8.716, 0.0], [4.34, -0.025, 42.585]], "species": ["As", "As", "Sc", "Sc", "Sc", "As", "As", "As", "Sc", "Sc", "Sc", "Sc", "Sc", "As", "Sc", "Sc", "As", "As", "As", "As", "Ga", "Ga", "Ga", "Ga", "Sb", "Sb", "Sb", "Sb", "Al", "Al", "Al", "Al", "Sb", "Sb", "Sb", "Sb", "Ga", "Ga", "Ga", "Ga", "Sb", "Sb", "Sb", "Sb", "Al", "Al", "Al", "Al", "Sb", "Sb", "Sb", "Sb", "Ga", "Ga", "Ga", "Ga", "Sb", "Sb", "Sb", "Sb", "Al", "Al", "Al", "Al", "Sb", "Sb", "Sb", "Sb", "Ga", "Ga", "Ga", "Ga", "Sb", "Sb", "Sb", "Sb", "Al", "Al", "Al", "Al", "Sb", "Sb", "Sb", "Sb", "Ga", "Ga", "Ga", "Ga", "As", "As", "As", "As", "Sc", "Sc", "As", "Sc", "Sc", "Sc", "Sc", "Sc", "As", "As", "As", "Sc", "Sc", "Sc", "As", "As", "Sc", "As", "Sc", "As", "Sc", "As", "Sc", "As", "Sc", "As", "Sc", "As", "Sc", "As", "Sc", "As", "Sc", "As", "Sc", "As"], "cartesian_positions_angstrom": [[4.826, 5.676, -18.803], [8.273, 7.423, -18.802], [7.465, 4.798, -18.747], [5.636, 8.3, -18.747], [2.192, 6.55, -18.756], [6.55, 2.191, -18.684], [3.044, 0.485, -18.672], [1.338, 3.898, -18.673], [3.946, 3.086, -18.695], [0.437, 1.296, -18.694], [4.782, 5.748, -16.195], [8.315, 7.343, -16.194], [6.548, 2.187, -16.041], [2.191, 6.547, -16.044], [2.99, 0.431, -15.976], [1.392, 3.95, -15.974], [7.444, 4.759, -15.953], [5.653, 8.332, -15.952], [3.992, 3.121, -15.725], [0.388, 1.258, -15.721], [4.695, 7.483, -13.734], [8.389, 5.606, -13.733], [4.3, 4.809, -13.563], [0.058, 8.287, -13.559], [1.928, 4.405, -12.488], [2.438, 8.678, -12.489], [6.522, 4.401, -12.175], [6.557, 8.69, -12.167], [2.179, 2.183, -10.93], [2.183, 6.541, -10.839], [6.54, 2.19, -10.704], [6.539, 6.542, -10.599], [4.307, 2.228, -9.266], [0.054, 2.134, -9.264], [0.059, 6.531, -9.198], [4.304, 6.546, -9.197], [0.012, -0.015, -7.678], [0.022, 4.328, -7.705], [4.335, 0.033, -7.706], [4.345, 4.374, -7.679], [6.537, 8.716, -6.152], [6.537, 4.358, -6.152], [2.179, 0.0, -6.152], [2.179, 4.358, -6.152], [6.537, 6.537, -4.608], [6.537, 2.179, -4.608], [2.179, 6.537, -4.608], [2.179, 2.179, -4.608], [8.716, 6.537, -3.064], [0.0, 2.179, -3.064], [4.358, 6.537, -3.064], [4.358, 2.179, -3.064], [0.0, 0.0, -1.532], [0.0, 4.358, -1.532], [4.358, 0.0, -1.532], [4.358, 4.358, -1.532], [6.537, 8.716, 0.0], [6.537, 4.358, 0.0], [2.179, 0.0, 0.0], [2.179, 4.358, 0.0], [6.537, 6.537, 1.544], [6.537, 2.179, 1.544], [2.179, 6.537, 1.544], [2.179, 2.179, 1.544], [8.716, 6.537, 3.088], [0.0, 2.179, 3.088], [4.358, 6.537, 3.088], [4.358, 2.179, 3.088], [0.0, 0.0, 4.62], [0.0, 4.358, 4.62], [4.358, 0.0, 4.62], [4.358, 4.358, 4.62], [6.537, 8.716, 6.152], [6.537, 4.358, 6.152], [2.179, 0.0, 6.152], [2.179, 4.358, 6.152], [6.534, 6.536, 7.646], [6.532, 2.178, 7.784], [2.179, 6.537, 7.605], [2.175, 2.18, 7.735], [0.012, 6.537, 9.135], [4.344, 6.52, 9.139], [4.318, 1.927, 9.388], [0.028, 2.418, 9.39], [0.438, 0.057, 10.483], [3.925, 4.283, 10.492], [3.118, 8.401, 10.664], [1.238, 4.657, 10.664], [5.6, 3.972, 12.649], [7.464, 0.369, 12.651], [3.962, 7.429, 12.878], [0.388, 5.63, 12.879], [4.776, 1.371, 12.906], [8.29, 2.97, 12.907], [2.174, 2.173, 12.969], [6.535, 6.529, 12.961], [1.377, 8.295, 13.118], [2.971, 4.766, 13.12], [5.636, 3.926, 15.617], [7.426, 0.416, 15.617], [4.823, 1.318, 15.602], [8.238, 3.024, 15.601], [6.53, 6.529, 15.607], [2.174, 2.171, 15.678], [0.423, 5.614, 15.669], [3.924, 7.444, 15.67], [1.299, 8.252, 15.727], [3.047, 4.806, 15.728], [6.532, 6.527, 18.378], [2.174, 2.169, 18.402], [3.051, 4.781, 18.426], [7.398, 0.424, 18.368], [8.268, 3.031, 18.386], [3.924, 7.411, 18.376], [4.796, 1.307, 18.387], [0.423, 5.644, 18.376], [1.297, 8.273, 18.425], [5.666, 3.914, 18.368], [3.92, 7.403, 21.083], [8.277, 3.034, 21.141], [0.428, 5.648, 21.083], [4.787, 1.302, 21.143], [5.671, 3.903, 21.123], [1.29, 8.277, 21.134], [2.174, 2.168, 21.13], [6.532, 6.526, 21.108], [7.394, 0.432, 21.123], [3.057, 4.776, 21.134]]}, "structure_relaxed_in_r2scan": {"lattice_angstrom": [[8.716, 0.0, 0.0], [0.0, 8.716, 0.0], [4.342, -0.02, 42.589]], "species": ["As", "As", "Sc", "Sc", "Sc", "As", "As", "As", "Sc", "Sc", "Sc", "Sc", "Sc", "As", "Sc", "Sc", "As", "As", "As", "As", "Ga", "Ga", "Ga", "Ga", "Sb", "Sb", "Sb", "Sb", "Al", "Al", "Al", "Al", "Sb", "Sb", "Sb", "Sb", "Ga", "Ga", "Ga", "Ga", "Sb", "Sb", "Sb", "Sb", "Al", "Al", "Al", "Al", "Sb", "Sb", "Sb", "Sb", "Ga", "Ga", "Ga", "Ga", "Sb", "Sb", "Sb", "Sb", "Al", "Al", "Al", "Al", "Sb", "Sb", "Sb", "Sb", "Ga", "Ga", "Ga", "Ga", "Sb", "Sb", "Sb", "Sb", "Al", "Al", "Al", "Al", "Sb", "Sb", "Sb", "Sb", "Ga", "Ga", "Ga", "Ga", "As", "As", "As", "As", "Sc", "Sc", "As", "Sc", "Sc", "Sc", "Sc", "Sc", "As", "As", "As", "Sc", "Sc", "Sc", "As", "As", "Sc", "As", "Sc", "As", "Sc", "As", "Sc", "As", "Sc", "As", "Sc", "As", "Sc", "As", "Sc", "As", "Sc", "As", "Sc", "As"], "cartesian_positions_angstrom": [[4.82, 5.669, -18.812], [8.278, 7.423, -18.812], [7.451, 4.799, -18.773], [5.647, 8.293, -18.773], [2.191, 6.546, -18.774], [6.549, 2.188, -18.706], [3.047, 0.472, -18.702], [1.335, 3.904, -18.701], [3.942, 3.078, -18.731], [0.44, 1.297, -18.73], [4.788, 5.75, -16.226], [8.308, 7.34, -16.225], [6.548, 2.187, -16.084], [2.19, 6.546, -16.019], [3.005, 0.44, -16.053], [1.375, 3.934, -16.051], [7.439, 4.768, -15.958], [5.656, 8.323, -15.956], [3.988, 3.127, -15.73], [0.391, 1.248, -15.73], [4.65, 7.482, -13.763], [8.435, 5.603, -13.761], [4.312, 4.801, -13.588], [0.056, 8.284, -13.585], [1.953, 4.418, -12.461], [2.417, 8.663, -12.459], [6.546, 4.405, -12.195], [6.537, 8.676, -12.192], [2.182, 2.182, -10.921], [2.182, 6.54, -10.804], [6.539, 2.183, -10.723], [6.54, 6.539, -10.599], [4.314, 2.229, -9.256], [0.049, 2.133, -9.257], [0.052, 6.532, -9.176], [4.31, 6.545, -9.176], [0.012, -0.007, -7.671], [0.02, 4.324, -7.699], [4.339, 0.037, -7.699], [4.347, 4.368, -7.67], [6.537, 8.716, -6.152], [6.537, 4.358, -6.152], [2.179, 0.0, -6.152], [2.179, 4.358, -6.152], [6.537, 6.537, -4.608], [6.537, 2.179, -4.608], [2.179, 6.537, -4.608], [2.179, 2.179, -4.608], [8.716, 6.537, -3.064], [0.0, 2.179, -3.064], [4.358, 6.537, -3.064], [4.358, 2.179, -3.064], [0.0, 0.0, -1.532], [0.0, 4.358, -1.532], [4.358, 0.0, -1.532], [4.358, 4.358, -1.532], [6.537, 8.716, 0.0], [6.537, 4.358, 0.0], [2.179, 0.0, 0.0], [2.179, 4.358, 0.0], [6.537, 6.537, 1.544], [6.537, 2.179, 1.544], [2.179, 6.537, 1.544], [2.179, 2.179, 1.544], [8.716, 6.537, 3.088], [0.0, 2.179, 3.088], [4.358, 6.537, 3.088], [4.358, 2.179, 3.088], [0.0, 0.0, 4.62], [0.0, 4.358, 4.62], [4.358, 0.0, 4.62], [4.358, 4.358, 4.62], [6.537, 8.716, 6.152], [6.537, 4.358, 6.152], [2.179, 0.0, 6.152], [2.179, 4.358, 6.152], [6.536, 6.537, 7.669], [6.536, 2.178, 7.785], [2.179, 6.537, 7.615], [2.177, 2.178, 7.722], [0.022, 6.525, 9.163], [4.335, 6.54, 9.165], [4.311, 1.95, 9.364], [0.043, 2.398, 9.366], [0.43, 0.057, 10.522], [3.926, 4.29, 10.523], [3.118, 8.452, 10.698], [1.236, 4.61, 10.697], [5.594, 3.969, 12.664], [7.472, 0.373, 12.664], [3.952, 7.423, 12.891], [0.397, 5.636, 12.89], [4.788, 1.357, 12.988], [8.279, 2.985, 12.986], [2.175, 2.171, 12.947], [6.533, 6.53, 13.014], [1.38, 8.287, 13.156], [2.969, 4.771, 13.156], [5.641, 3.921, 15.661], [7.424, 0.419, 15.661], [4.817, 1.314, 15.634], [8.248, 3.026, 15.634], [6.533, 6.528, 15.635], [2.174, 2.17, 15.704], [0.427, 5.626, 15.703], [3.921, 7.43, 15.703], [1.298, 8.257, 15.742], [3.051, 4.799, 15.742], [6.532, 6.527, 18.401], [2.174, 2.168, 18.404], [3.048, 4.782, 18.437], [7.4, 0.423, 18.374], [8.269, 3.035, 18.406], [3.923, 7.408, 18.383], [4.796, 1.303, 18.406], [0.425, 5.646, 18.383], [1.3, 8.271, 18.437], [5.665, 3.914, 18.374], [3.919, 7.4, 21.081], [8.278, 3.035, 21.146], [0.43, 5.652, 21.08], [4.787, 1.301, 21.146], [5.666, 3.904, 21.113], [1.294, 8.275, 21.136], [2.174, 2.168, 21.117], [6.533, 6.526, 21.115], [7.398, 0.431, 21.113], [3.055, 4.777, 21.136]]}}], "notes_on_the_results": {"notes": ["the search could add or remove atoms at the chemical potentials given, as if from a reservoir, and the interface energy includes what that gained; had the two crystals been their only source, with pure elements left over or the alloy's proportions shifted, the same cells would give 1.03 J/m², or less if those elements reacted in turn", "along (001) this ordered alloy is a stack of pure planes, and the search tried only three of each face's four endings, so which parent compound's layer meets the contact, and a surplus of up to a plane, may come from that limit or from only a slight preference"]}, "run_times": ["structure search with the learned potential PET-MAD (128 atoms): 591 s on 16 vCPUs (AMD EPYC).", "r²SCAN relaxation in our DFT code (128 atoms): 116 s on 16 vCPUs (AMD EPYC).", "r²SCAN single point in our DFT code (128 atoms): 540 s on 60 vCPUs (AMD EPYC)."]}